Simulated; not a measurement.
{"formula": "La5Rh2Ag", "space_group": "I4/mcm", "property": "electric field gradients and quadrupole couplings", "method": {"name": "r²SCAN", "program": "dft", "known_error": "In our tests on 74 crystals, none a known magnet or with a U, 83 quadrupole couplings lay typically 10% from the measured ones, but small ones can be far off, and in four salts with nearly degenerate d orbitals Fe's Mössbauer splittings were mostly 1.6 to 3 times too large."}, "notes": ["The gradients are for atoms at rest. Vzz is the tensor's principal value of largest size. A coupling is the size of eQVzz/h, for the isotope's tabulated quadrupole moment Q (Stone, IAEA, INDC(NDS)-0833, 2021). A site's number counts its element's sites in the structure's order.", "The gradients are those of the magnetic state, whose order, uneven filling of the orbitals or slight distortion can give a site a gradient or an asymmetry that the structure's symmetry forbids. Where it makes a site's atoms differ, the largest is given. An NQR line leaves out the hyperfine field of that order, which would split it."], "caution": "Some of these results are doubtful; see the notes after them.", "structure": {"cell": {"a": 8.018, "c": 14.213}, "sites": [["La", "4c", 0, 0, 0], ["La", "16l", 0.1623, 0.6623, 0.1335], ["Rh", "8h", 0.3616, 0.8616, 0], ["Ag", "4a", 0, 0, 0.25]], "relaxed_in": "r²SCAN", "starting_structure": "a calculated one from the Alexandria database"}, "values": {"sites": {"La1": {"Vzz_1e21_V_per_m2": 2.82, "asymmetry": 0.0, "Vzz_axis": "along c", "isotope": "139La", "quadrupole_coupling_size_MHz": 14.0, "highest_NQR_line_MHz": 3.01}, "La2": {"Vzz_1e21_V_per_m2": 3.47, "asymmetry": 0.06, "Vzz_axis": "at 17° to its shortest bond (to Rh)", "isotope": "139La", "quadrupole_coupling_size_MHz": 17.3, "highest_NQR_line_MHz": 3.7}, "Rh": {"Vzz_1e21_V_per_m2": 2.91, "asymmetry": 0.94}, "Ag": {"Vzz_1e21_V_per_m2": -5.14, "asymmetry": 0.0}}}, "ground_state": {"method": "r²SCAN", "program": "dft", "energy_above_hull_meV_per_atom": 25, "magnetic_order": "ferromagnetic"}, "notes_on_the_results": {"notes": ["At Rh and Ag, a coarser mesh of k-points may change the gradient by up to a quarter, or by 0.04 × 10²¹ V/m² where it is small.", "Where the asymmetry is near 1, Vzz's sign and axis say little.", "The remaining notes are on the crystal's structure and ground state.", "DFT often gives a metal weak moments that the real one lacks, so this one's may not be real."]}, "run_times": {"this_property": ["r²SCAN single point with electric field gradients, 2 runs (16 atoms, spin-polarised): 38 s (200 k-points) and 2.0 min (432 k-points) on 16 vCPUs (AMD EPYC)."]}}